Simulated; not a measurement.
{"formula": "C8H16N6S2", "space_group": "C2/c", "property": "band gap under pressure", "method": {"name": "r²SCAN+rVV10, from cells of slightly less and more volume with the shape and atoms relaxed, at 0 K", "program": "dft", "known_error": "In our tests of r²SCAN on nine mostly stiff crystals without moments, the gap's dE/d ln V was on average 1.0 eV from the measured one and its dE/dP 7 meV per GPa, though a soft crystal's error per GPa can be many times that."}, "notes": ["Its molecules, chains or layers are only weakly bound to one another, so the modulus, and any slope per GPa, is rough."], "caution": "Some of these results are doubtful; see the notes after them.", "values": {"gap_slope_with_pressure_meV_per_GPa": null, "gap_slope_with_log_volume_eV": null, "least_direct_gap_slope_with_log_volume_eV": null, "hydrostatic_bulk_modulus_GPa": 10.3}, "structure": {"cell": {"a": 9.641, "b": 7.222, "c": 17.395, "beta": 105.54}, "sites": [["C", "4e", 0, 0.1846, 0.25], ["C", "4e", 0, 0.7179, 0.25], ["C", "8f", 0.026, 0.4373, 0.4714], ["C", "8f", 0.1202, 0.0491, 0.8405], ["C", "8f", 0.1365, 0.0506, 0.7067], ["H", "8f", 0.0058, 0.3698, 0.6996], ["H", "8f", 0.0334, 0.2063, 0.098], ["H", "8f", 0.0959, 0.2718, 0.2678], ["H", "8f", 0.1146, 0.1358, 0.8911], ["H", "8f", 0.1457, 0.275, 0.0356], ["H", "8f", 0.1418, 0.138, 0.6562], ["H", "8f", 0.2155, 0.0394, 0.3583], ["H", "8f", 0.2317, 0.0382, 0.2228], ["N", "8f", 0.0085, 0.0699, 0.1814], ["N", "8f", 0.0555, 0.2924, 0.0547], ["N", "8f", 0.1312, 0.1686, 0.7743], ["S", "8f", 0.1767, 0.4838, 0.4447]], "relaxed_in": "r²SCAN+rVV10", "starting_structure": "a measured one from the Crystallography Open Database"}, "ground_state": {"method": "r²SCAN+rVV10", "program": "dft", "energy_above_hull_meV_per_atom": 187, "band_gap_eV": 1.74, "magnetic_order": "none"}, "notes_on_the_results": {"notes": ["With 2% less and more volume (steps of 0.02 in ln V), and the shape and atoms relaxed, the pressure changes by +0.21 and −0.20 GPa, which is a bulk modulus of 10.3 GPa. Each 1% of volume changes a by 0.26%, b by 0.30% and c by 0.42%, and the angles too.", "The r²SCAN+rVV10 gap changes by −75 meV when squeezed and by +58 meV when stretched. Those make no single slope. The squeezed side alone gives a dE/d ln V of 3.74 eV and the stretched side 2.90, and neither counts as a result.", "The least direct gap changes by −64 meV when squeezed and by +30 meV when stretched. Those make no single slope. The squeezed side alone gives a dE/d ln V of 3.19 eV and the stretched side 1.52, and neither counts as a result.", "The remaining notes are on the crystal's structure and ground state.", "In our tests on crystals of molecules, so narrow a gap in r²SCAN+rVV10 was typically 25 to 40% narrower than HSE06's, which may itself be too narrow."]}, "run_times": {"this_property": ["r²SCAN+rVV10 relaxation in a fixed cell, 9 runs (64 atoms, 72 k-points): from 23 s (1 step) to 73 s (8 steps) on 16 vCPUs, summing to 6.8 min.", "r²SCAN+rVV10 single point with band energies, 3 runs (64 atoms): from 16 s (16 k-points, bands at 37 k-points) to 21 s (15 k-points, bands at 27 k-points) on 16 vCPUs (Intel Xeon), summing to 58 s.", "Together these used 2.1 vCPU-hours."]}}